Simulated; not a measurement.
{"fragment": "Mo((CH3)3CN)2(N(CH3)2)2", "formula": "MoC12H30N4", "covered_by": "(CH3)3CN*, 2 in the cell, or 1.1 a nm²", "face": "Mo(110)", "about": "Part of a network of reactions for the thermal atomic layer deposition of Mo on itself. The slab was cut from the crystal at rev-vdW-DF2's lattice (a = 3.149 Å), and is 6.7 Å thick, with its lowest 50% of atoms held. In rev-vdW-DF2's tests of this slab with Cl, CO and an adatom, a finer k-mesh than the energies' moved an energy of adsorption by up to 0.03 eV (1.5%), a wider cell (where the site was the same) by 0.02 eV (0.8%), and more held layers by 0.02 eV (0.9%), where the percentages are of those energies' mean size. ", "method": "Plane-wave PAW DFT in our DFT code. rev-vdW-DF2 made the structures and vibrations, from starts that learned potentials proposed, and r²SCAN+rVV10, optB88-vdW and RPBE are single points on those structures. optB88-vdW is close kin to rev-vdW-DF2, so their agreement shows little. RPBE has no dispersion, so it binds large fragments too weakly, to the slab and to each other. A star marks what is adsorbed. Energies are electronic, with no zero-point energy unless they say so. PET-MAD ran with D3 dispersion. The slab is Mo100, with its lowest 50 atoms held, in a cell of 1.75 nm² by 25 Å, with a dipole correction. Its k-mesh is 2×2 shifted for structures and 3×3 for energies, which are extrapolated from a Gaussian smearing of 0.2 eV. Each energy had a search for lower electronic states. rev-vdW-DF2's also tested for a magnet, and the other methods have spin only where it found one. In a bond or a structure the slab's atoms are marked (s) and the layer's (l), and z is from the slab's highest atom under the layer alone. Atoms count as bonded within 1.22 times the sum of their covalent radii plus 0.1 Å, and hollows of different stacking aren't told apart. Wavenumbers are with the slab held still, so by the reduced mass the stretch of a bond to one of its atoms is too low, by up to about half where that atom is much the lighter. The layer is held still too, so the stretch of a heavy atom's bond to one of its light atoms can be several times too low. The layer's copies are spectators, and whatever the equation names is added to them. Every structure has that same count, which stay whole on the slab but are arranged anew, and its energy is taken against the layer alone, as its own search arranged it, which needn't be the lowest way. What is added can squeeze the spectators into the rest of a small cell, which can cost more than on a wide face at this coverage. Only a metal atom that is added, bare or in a complex, may bond to spectators, and not if one of its ligands is their like. Any other bond to one counts as another species, and so as another step. Whether such a layer would form, or last at a process's temperature, isn't tested here.", "the_layer_alone_in_rev-vdW-DF2": {"copies_by_their_bonds": {"N to 3 Mo": 2}}, "known_errors": ["Against 9 binding energies of H, O and small molecules on Ru, Rh and Ir, derived from measurements, the mean absolute error was 0.33 eV (29% of the mean size) in rev-vdW-DF2, 0.49 (43%) in r²SCAN+rVV10, 0.33 (29%) in optB88-vdW and 0.29 (25%) in RPBE. In rev-vdW-DF2, all of them were too strong. RPBE's error is mostly that of NH₃ and two alkanes, which it binds too weakly or not at all. In rev-vdW-DF2, 7 differences between them of over 0.2 eV (0.61 on average) were 25% off, and 100% had the right sign. So rev-vdW-DF2 missed our pass mark (0.2 eV and 25%, with differences under 50% off and 85% right in sign). Trends between faces are barely tested. No measured case had a halogen, a precursor or a large ligand, or was on Mo or a compound.", "In all 26 whole reactions that were checked against tabulated enthalpies (of metal halides, carbonyls and RuO₄), all four methods put the way from the gaseous precursor to the film too far uphill, by a mean 1.6 to 1.9 eV a molecule (47% to 57% of the mean size). Their spread doesn't show this error, and how it's shared among the steps is unknown.", "That check is of clean faces. Among spectators only two values were checked, water's binding among O on Ru and CO's barrier to burning among O on Rh (with 0.44 of a layer, against the measured 0.5), and the mean absolute error was 0.18 eV (20% of the mean size) in rev-vdW-DF2, 0.33 (37%) in r²SCAN+rVV10, 0.18 (21%) in optB88-vdW and 0.27 (30%) in RPBE. These are too few for a pass.", "A lower arrangement may exist. A fragment that is no step's reactant has seldom had such a start.", "Of 161 random states and tops on covered faces, a search twice as long from another seed found one lower by over 0.1 eV for 29 (18%), by 1.12 eV at most, and only a higher one for 25. It found one for 1 of the 2 that had none.", "In 14 random cases with no spin in the narrower cells, VASP's r²SCAN+rVV10 gave the saddles' heights over their two ends within 0.008 eV of this program's on average (1.0% of their mean size), and 0.04 eV at worst."], "search": "The learned potential PET-MAD relaxed 56 starts, and then 32 changes to the lowest. The starts brought the free molecule down onto the layer or into a hole in it, or took its poses from the clean face, so a lower form may lie behind a barrier. Some were set aside, as it broke up (4 starts). Another learned potential relaxed the lowest again. DFT relaxed 3 of the proposed structures.", "reaction": "Mo((CH3)3CN)2(N(CH3)2)2(g) → Mo((CH3)3CN)2(N(CH3)2)2*", "its_energy_eV": {"covered": {"rev-vdW-DF2": -4.26, "r²SCAN+rVV10": -4.85, "optB88-vdW": -4.34, "RPBE": 0.57, "range": "5.42 eV, 155% of their mean size (0.59 eV without RPBE)", "signs": "differ, but only by RPBE's"}, "clean": {"rev-vdW-DF2": -4.68, "r²SCAN+rVV10": -5.28, "optB88-vdW": -4.69, "RPBE": -0.43}}, "rise_from_the_clean_face_eV": {"rev-vdW-DF2": 0.42, "r²SCAN+rVV10": 0.42, "optB88-vdW": 0.34, "RPBE": 1.01, "range": "0.67 eV, 122% of their mean size (0.08 eV without RPBE)", "signs": "agree"}, "entrance": "PET-MAD pressed the molecule through the layer onto the slab and lifted it off in several ways, and DFT relaxed only the highest point of the lowest one or two, with the height of its centre held and springs that keep its bonds from stretching far, which can raise it. A point whose layer then moved by over 0.8 Å is passed over, so the easiest way in may be lower. It lay 6.7 Å from the slab, and at -0.13 eV against the free molecule in rev-vdW-DF2. So no clear barrier over the gas was seen, but the potential may hide one further in.", "in_rev-vdW-DF2": {"bonded": "Mo to 4 Mo; N to 1 Mo (×4)", "bonded_on_the_clean_face": "Mo to 4 Mo; N to 1 Mo (×4)", "bonds_to_the_slab_Å": {"Mo1–Mo(s)": [2.66, 2.67, 2.78, 2.85], "N15–Mo(s)": [1.99], "N29–Mo(s)": [1.98], "N34–Mo(s)": [2.21], "N43–Mo(s)": [2.21]}, "own_bonds_Å": {"C2–C6": 1.54, "C6–C7": 1.54, "C6–C11": 1.54, "Mo1–N15": 2.06, "C6–N15": 1.49, "C16–C20": 1.54, "C20–C21": 1.54, "C20–C25": 1.54, "Mo1–N29": 2.05, "C20–N29": 1.49, "Mo1–N34": 2.18, "C30–N34": 1.45, "N34–C35": 1.46, "Mo1–N43": 2.18, "C39–N43": 1.46, "N43–C44": 1.46}, "bader_charge_e": -1.61, "bader_charges_e": {"Mo1": 1.22, "C2": 0.01, "C6": 0.35, "C7": 0.01, "C11": 0.01, "N15": -1.12, "C16": 0.01, "C20": 0.35, "C21": 0.02, "C25": 0.01, "N29": -1.13, "C30": 0.25, "N34": -1.1, "C35": 0.29, "C39": 0.28, "N43": -1.1, "C44": 0.27}, "work_function_eV": {"the_layer_alone": 4.17, "with_it": 3.28}, "wavenumbers_cm-1": "61 65 76 82 100 103 113 131 143 150 169 182 188 190 201 203 215 223 245 256 257 261 267 269 273 283 285 292 298 304 311 337 341 345 354 365 379 402 406 434 440 498 500 513 521 523 527 535 553 763 769 880 885 886 894 904 909 918 931 935 946 988 996 1000 1001 1003 1008 1055 1055 1096 1100 1120 1129 1137 1145 1166 1170 1172 1174 1184 1189 1312 1324 1326 1329 1341 1345 1352 1357 1363 1369 1385 1387 1398 1402 1405 1408 1412 1417 1419 1421 1425 1432 1435 1437 1439 1446 1456 1464 1473 1478 2605 2754 2769 2774 2823 2824 2840 2850 2851 2859 2868 2896 2905 2918 2924 2926 2936 2939 2969 2980 2981 2988 2989 2995 3000 3006 3045 3049 3052 3064", "to_the_nearest_spectators_Å": ["H33–H(l) 1.96", "H41–H(l) 2.06"], "structure_Å": "Mo1 0.00 0.00 2.10; C2 -2.46 3.19 3.53; H3 -3.20 3.51 4.28; H4 -2.76 3.65 2.56; H5 -1.49 3.60 3.83; C6 -2.45 1.65 3.43; C7 -1.81 1.08 4.70; H8 -1.84 -0.02 4.70; H9 -2.34 1.43 5.60; H10 -0.76 1.41 4.78; C11 -3.94 1.24 3.36; H12 -4.10 0.16 3.40; H13 -4.40 1.63 2.43; H14 -4.49 1.69 4.19; N15 -1.69 1.16 2.25; C16 3.81 -1.04 3.70; H17 3.91 0.04 3.85; H18 4.34 -1.31 2.77; H19 4.32 -1.54 4.54; C20 2.33 -1.49 3.64; C21 2.31 -3.02 3.84; H22 1.32 -3.38 4.15; H23 3.02 -3.31 4.62; H24 2.58 -3.52 2.90; C25 1.55 -0.83 4.78; H26 1.97 -1.11 5.76; H27 0.49 -1.16 4.77; H28 1.57 0.27 4.70; N29 1.70 -1.12 2.34; C30 0.66 3.08 2.48; H31 0.72 3.30 3.56; H32 -0.40 3.13 2.18; H33 1.24 3.91 1.97; N34 1.24 1.80 2.12; C35 2.62 1.83 2.57; H36 2.71 1.89 3.68; H37 3.13 2.74 2.17; H38 3.17 0.93 2.23; C39 -0.70 -3.08 2.62; H40 0.35 -3.22 2.31; H41 -1.31 -3.92 2.22; H42 -0.75 -3.16 3.73; N43 -1.23 -1.81 2.14; C44 -2.63 -1.77 2.53; H45 -2.77 -1.72 3.63; H46 -3.13 -0.87 2.11; H47 -3.16 -2.69 2.19; Mo(s) -1.70 1.20 0.26; Mo(s) -0.85 -1.40 0.00; Mo(s) 1.03 1.27 -0.01; Mo(s) 1.87 -1.29 0.38; H(l) 1.88 5.43 3.03; H(l) -2.24 -5.55 3.09"}, "doubts": ["Some of these results are doubtful; see the notes after them."], "notes_on_the_results": {"doubts": ["In rev-vdW-DF2 1 of 3 starts of Mo((CH3)3CN)2(N(CH3)2)2* didn't stay as they were. The lowest of those became Mo((CH3)3CN)2(N(CH3)2)* + N(CH3)2*, 0.20 eV above the given state, which may be short-lived."]}, "run_times": ["a search for a fragment's layers with the learned potential PET-MAD (226 atoms): 4,236 s on 16 vCPUs (AMD EPYC).", "anneals by molecular dynamics, and relaxations with a learned potential, and not DFT (128 atoms): 125 s on one shared H100.", "relaxations with a learned potential, and not DFT, 2 runs (128 to 175 atoms): 2 to 3 s each on one shared H100.", "rev-vdW-DF2 relaxation of a slab in our DFT code, 7 runs (128 to 175 atoms): 270 to 776 s each on 16 vCPUs (AMD EPYC).", "rev-vdW-DF2 single point on a slab in our DFT code, with a search for lower electronic states, 3 runs (128 atoms): 205 to 520 s each on 16 vCPUs (AMD EPYC, Intel Xeon).", "a search for a fragment's poses with the learned potential PET-MAD (147 atoms): 1,526 s on 16 vCPUs (AMD EPYC).", "a search for a fragment's poses among spectators with the learned potential PET-MAD (175 atoms): 2,933 s on 16 vCPUs (AMD EPYC).", "r²SCAN+rVV10 single point on a slab in our DFT code, with a search for lower electronic states, 4 runs (128 to 175 atoms): 260 to 2,317 s each on 16 vCPUs (AMD EPYC, Intel Xeon).", "optB88-vdW single point on a slab in our DFT code, with a search for lower electronic states, 4 runs (128 to 175 atoms): 129 to 194 s each on 16 vCPUs (AMD EPYC).", "RPBE single point on a slab in our DFT code, with a search for lower electronic states, 4 runs (128 to 175 atoms): 81 to 288 s each on 16 vCPUs (AMD EPYC, Intel Xeon).", "a run of our DFT code that needed more memory, 3 runs (128 to 175 atoms): 155 to 339 s each on 16 vCPUs (AMD EPYC).", "rev-vdW-DF2 single point on a slab in our DFT code, with a search for lower electronic states, 3 runs (128 to 175 atoms): 328 to 885 s each on 32 vCPUs (AMD EPYC, Intel Xeon).", "rev-vdW-DF2 force constants of an adsorbate by finite differences in our DFT code, 8 runs (175 atoms): 1,036 to 3,868 s each on 16 vCPUs (AMD EPYC, Intel Xeon).", "rev-vdW-DF2 relaxation with a molecule's height held in our DFT code, with the learned potential PET-MAD choosing the steps, 2 runs (175 atoms): 518 to 652 s each on 16 vCPUs (AMD EPYC)."]}